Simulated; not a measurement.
{"formula": "ZnSiO3", "space_group": "C2/c", "property": "self-trapping of a carrier as a small polaron", "of": {"carrier": "electron"}, "method": {"name": "r²SCAN supercell at one k-point, searched from several distortions in PBEsol, with the carrier's self-interaction avoided by taking its energy from an orbital of the distorted, neutral cell and its forces from a run with a twentieth of it, and corrected for the cell's size", "program": "VASP 6.6.1, with our DFT code for the permittivities, and pydefect 0.10.1 for the correction", "known_error": "In 34 cases in oxides and halides, of which only three were free holes, it agreed with measurement on whether a carrier traps itself."}, "notes": ["A starting distortion around a single atom was calculated for Zn, and for no other element.", "Only a few of the crystal's bonds and sites were distorted, so a trap elsewhere isn't ruled out.", "The remaining notes are on the crystal's structure and ground state.", "The measured crystal that matches it was made under high pressure, and may be only metastable at normal pressure.", "The gap in r²SCAN is typically 20 to 30% too narrow, by our tests."], "values": {"trapping_energy_eV": 0.0}, "structure": {"cell": {"a": 9.8, "b": 9.204, "c": 5.294, "beta": 111.72}, "sites": [["Zn", "4e", 0, 0.109, 0.25], ["Zn", "4e", 0, 0.766, 0.25], ["Si", "8f", 0.1976, 0.4154, 0.2334], ["O", "8f", 0.1207, 0.2606, 0.1253], ["O", "8f", 0.1231, 0.0865, 0.644], ["O", "8f", 0.1448, 0.4735, 0.4737]], "relaxed_in": "r²SCAN", "starting_structure": "a measured one from the Crystallography Open Database"}, "ground_state": {"method": "r²SCAN", "program": "our DFT code", "energy_above_hull_meV_per_atom": 28, "magnetic_order": "none"}, "notes_on_the_results": {"notes": ["The supercell has 80 atoms, and its images lie 9.8 Å apart. In that cell, at one mean-value k-point, away from Γ, VASP relaxed three starting distortions with PBEsol, in which none bound the electron, and then the likeliest that hadn't stayed localised with r²SCAN. In r²SCAN, at that k-point, the undistorted cell's lowest empty orbital is 51% on O, 42% on Zn and 6% on Si, counting only what lies within spheres about the atoms, which would miss much of it if it is s-like.", "No self-trapped electron was found. Held on a single Zn (one with 6 O neighbours), it costs 0.80 eV more than a free electron at the conduction-band bottom, and is on the verge of spreading out. So the trapping energy is given as 0. A large polaron, wider than the cell, isn't ruled out."]}, "run_times": {"this_property": ["Our DFT code, r²SCAN single point (20 atoms, 45 k-points): 14 s on 4 vCPUs (Intel Xeon Platinum 8259CL).", "Our DFT code, r²SCAN DFPT Γ-point phonons, permittivity and Born charges with their ground state (20 atoms, 45 k-points, further k-points of its own for the field's response): 4 s on one H100 GPU.", "pydefect, finite-size charge corrections, 2 runs: 4 to 6 s each on 4 vCPUs (AMD EPYC)."]}}